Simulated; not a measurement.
{"formula": "C22H24Cl4Cu2N6S2", "space_group": "P-1", "property": "relaxed structure and formation energy", "method": {"name": "r²SCAN+rVV10", "program": "dft", "known_error": "On molecular and organic crystals with hydrogen in our tests, none with a Hubbard U, it put 14 formation energies 0.1 eV per atom below their measured enthalpies, and made volumes 5% too small, on average. Its competing phases and elements may have used any of our builds. Put on one zero, their energies agreed within 0.13 meV per atom in nine of ten, but about one magnetic run in fifty ended in another state."}, "notes": ["The hull is built from a list of measured and predicted phases of these elements, in the same method. Most of those were relaxed by a learned potential and then loosely by DFT, which in a few left the potential's cell as it was.", "In our tests the cohesive energies of 22 transition metals missed by 0.4 eV per atom on average, and a compound carries its elements' errors in proportion.", "The formation energy leaves out zero-point energy, which matters with so much hydrogen.", "The cohesive energy is relative to free atoms, and not to free molecules.", "An organic compound can lie far above the hull and still keep, since its bonds change only over high barriers.", "The groups are judged by their atoms' distances, and leave out bonds to metals.", "A label such as N1 counts that element's sites, in the structure's order.", "Our list of phases has no other structure of this formula, so none was compared.", "r²SCAN binds monovalent Cu in halides too weakly against divalent Cu and the metal, by 0.3 to 0.5 eV for each Cu atom in our tests against measurement. So it makes the real CuCl, CuBr and CuI unstable, and halides with less Cu too stable.", "Without a U, the gap in r²SCAN+rVV10 of a compound with moments on an open d shell can be several times too narrow.", "r²SCAN+rVV10 can choose the wrong magnetic order, or give one to a crystal that really has none."], "structure": {"cell": {"a": 7.639, "b": 7.867, "c": 11.87, "alpha": 85.9, "beta": 76.42, "gamma": 71.8}, "sites": [["N", "2i", 0.1183, 0.5, 0.2847], ["N", "2i", 0.2567, 0.8927, 0.5781], ["N", "2i", 0.3149, 0.5517, 0.0606], ["H", "2i", 0.0269, 0.293, 0.2495], ["H", "2i", 0.1317, 0.1042, 0.4137], ["H", "2i", 0.1445, 0.8271, 0.413], ["H", "2i", 0.2815, 0.2245, 0.5433], ["H", "2i", 0.2847, 0.943, 0.0359], ["H", "2i", 0.2736, 0.9301, 0.8353], ["H", "2i", 0.3197, 0.5272, 0.5021], ["H", "2i", 0.338, 0.6967, 0.8075], ["H", "2i", 0.304, 0.3062, 1.017], ["H", "2i", 0.3676, 0.7446, 0.3221], ["H", "2i", 0.444, 0.8843, 0.1302], ["H", "2i", 0.5097, 0.814, 0.7614], ["Cu", "2i", 0.0342, 0.6334, 0.1467], ["C", "2i", 0.0947, 0.3377, 0.3072], ["C", "2i", 0.153, 0.234, 0.3983], ["C", "2i", 0.1992, 0.5659, 0.3526], ["C", "2i", 0.2366, 0.3008, 0.47], ["C", "2i", 0.2193, 0.7507, 0.3334], ["C", "2i", 0.2594, 0.4684, 0.4468], ["C", "2i", 0.3046, 0.8618, 0.6646], ["C", "2i", 0.3352, 0.8468, 0.1015], ["C", "2i", 0.3608, 0.823, 0.7738], ["C", "2i", 0.3935, 0.3916, 0.0101], ["C", "2i", 0.4189, 0.6627, 0.051], ["S", "2i", 0.1269, 0.8822, 0.2174], ["Cl", "2i", 0.0261, 0.2362, 0.0226], ["Cl", "2i", 0.2723, 0.3409, 0.7675]], "relaxed_in": "r²SCAN+rVV10", "before_relaxation": {"source": "a measured one from the Crystallography Open Database", "space_group": "P-1", "cell": {"a": 7.735, "b": 7.989, "c": 11.949, "alpha": 86.02, "beta": 77.61, "gamma": 71.18}, "sites": [["N", "2i", 0.12, 0.498, 0.276], ["N", "2i", 0.255, 0.892, 0.5835], ["N", "2i", 0.317, 0.547, 0.061], ["H", "2i", 0.0321, 0.2893, 0.2637], ["H", "2i", 0.1424, 0.1299, 0.4166], ["H", "2i", 0.1899, 0.7975, 0.3976], ["H", "2i", 0.2682, 0.2372, 0.5362], ["H", "2i", 0.2728, 0.9279, 0.0404], ["H", "2i", 0.3003, 0.9455, 0.8139], ["H", "2i", 0.3147, 0.5136, 0.4935], ["H", "2i", 0.3176, 0.7446, 0.812], ["H", "2i", 0.324, 0.32, 0.9996], ["H", "2i", 0.3693, 0.7101, 0.3064], ["H", "2i", 0.4125, 0.8862, 0.1234], ["H", "2i", 0.49, 0.807, 0.7582], ["Cu", "2i", 0.0371, 0.6256, 0.1423], ["C", "2i", 0.093, 0.336, 0.307], ["C", "2i", 0.156, 0.241, 0.402], ["C", "2i", 0.205, 0.556, 0.35], ["C", "2i", 0.233, 0.302, 0.472], ["C", "2i", 0.236, 0.731, 0.327], ["C", "2i", 0.261, 0.466, 0.447], ["C", "2i", 0.3, 0.863, 0.6611], ["C", "2i", 0.318, 0.848, 0.1], ["C", "2i", 0.357, 0.838, 0.7705], ["C", "2i", 0.396, 0.392, 0.004], ["C", "2i", 0.412, 0.662, 0.049], ["S", "2i", 0.1335, 0.87, 0.2174], ["Cl", "2i", 0.0298, 0.2443, 0.0246], ["Cl", "2i", 0.2619, 0.3407, 0.7708]]}}, "values": {"formation_energy_eV_per_atom": -0.099, "energy_above_hull_meV_per_atom": 264, "cohesive_energy_eV_per_atom": 4.67, "band_gap_eV": 1.4, "gap_is_direct": true, "least_direct_gap_eV": 1.4, "density_g_per_cm3": 1.78, "volume_Å3_per_atom": 10.98, "magnetic_order": "antiferromagnetic", "kind_of_order_is_decided_in_this_method": true, "net_moment_μB_per_formula_unit": 0.0, "covalent_groups_of_non_metals_per_formula_unit": {"C18H18N4S2": 1, "C2H3N": 2}, "dimensions_of_bonding": 0, "is_polar": false, "nearest_neighbours_Å": {"H–C": 1.08, "N–C": 1.15, "C–S": 1.8, "N–Cu": 2.01, "Cu–Cl": 2.27}, "neighbours": {"N1 and N3": "2 C at 1.33 to 1.34 Å (119 to 120° apart) and 1 Cu at 2.01 to 2.06 Å", "N2": "1 C at 1.15 Å", "H1, H2, H3, H4, H5, H6, H7, H8, H9, H10, H11 and H12": "1 C at 1.08 to 1.10 Å", "Cu": "2 N at 2.01 and 2.06 Å, 2 Cl at 2.27 and 2.28 Å and 1 S at 2.53 Å [CuN₂Cl₂S square pyramid]", "C1 and C10": "1 H at 1.08 to 1.09 Å, 1 N at 1.33 to 1.34 Å and 1 C at 1.38 to 1.39 Å (N–C–C 122°)", "C2, C4 and C6": "1 H at 1.08 Å and 2 C at 1.38 to 1.40 Å (C–C–C 119 to 120°)", "C3 and C11": "1 N at 1.34 Å and 2 C at 1.39 to 1.50 Å", "C5 and C8": "2 H at 1.09 to 1.10 Å (106 to 109° apart), 1 C at 1.49 to 1.50 Å and 1 S at 1.80 to 1.81 Å (C–C–S 116 to 118°)", "C7": "1 N at 1.15 Å and 1 C at 1.44 Å (N–C–C 179°)", "C9": "3 H at 1.09 Å and 1 C at 1.44 Å", "S": "2 C at 1.80 and 1.81 Å (102° apart) and 1 Cu at 2.53 Å", "Cl1 and Cl2": "1 Cu at 2.27 to 2.28 Å"}, "lowest_mixture_of_other_formulas": [{"formula": "NH4Cl", "space_group": "P-43m", "share_of_atoms": 0.4, "formation_energy_eV_per_atom": -0.706, "structure_is_from": "the Materials Project"}, {"formula": "C", "share_of_atoms": 0.364}, {"formula": "(NH4)2S", "space_group": "Fm-3m", "share_of_atoms": 0.122, "formation_energy_eV_per_atom": -0.377, "structure_is_from": "OQMD"}, {"formula": "Cu3S2", "space_group": "P-42_1m", "share_of_atoms": 0.056, "formation_energy_eV_per_atom": -0.267, "structure_is_by_analogy": true}, {"formula": "NH3", "space_group": "P2_13", "share_of_atoms": 0.044, "formation_energy_eV_per_atom": -0.365, "structure_is_from": "the Materials Project"}, {"formula": "CH4", "space_group": "I-43m", "share_of_atoms": 0.014, "formation_energy_eV_per_atom": -0.258, "structure_is_from": "the Materials Project"}], "energy_above_that_mixture_meV_per_atom": 264}, "measured": ["Measured at 153 K: a = 7.735 Å, b = 7.989 Å, c = 11.949 Å, α = 86.02°, β = 77.61° and γ = 71.18° (Caradoc-Davies et al., Journal of the Chemical Society, Dalton Transactions, 2002; COD 1100683). The relaxed volume is 3.5% smaller. In the measured cell, the relaxed fractional coordinates put every atom but H within 0.18 Å of its measured place, and every H within 0.38 Å. A measured place of H is often rough, above all where it was found with X-rays, which hardly see H and put it too near the atom that it is bonded to. One C atom's nearest N in the measured crystal lies at 1.04 Å, and in the relaxed one those two lie 1.15 Å apart. Either the calculation or the measurement may be at fault, since published coordinates are often much less sure than the cell."], "notes_on_the_results": {"notes": ["DFT reaches this structure both by itself and after a learned potential has taken the relaxation's first steps. No distortion of lower symmetry was looked for, except any that an order of spins or orbitals brings, so the crystal may be unstable against one.", "The strongest bonds, judged by their lengths, form separate Cu₂C₁₈N₄H₁₈S₂Cl₄ and C₂H₃N groups, and the shortest contact between those is H–H at 2.15 Å. That joins two of one kind of part, and not parts of different kinds. Between atoms other than H it is N–C at 3.29 Å.", "The formation energy is relative to N₂ molecules, H₂ molecules, fcc Cu, graphite, orthorhombic S₈ and Cl₂ molecules.", "The band gap is direct, at the zone-boundary point k = (0.5, 0, 0.5). The conduction bands are as low at the zone-boundary point k = (0.5, 0.5, 0.5), to within 0.01 eV. Here k is in the reciprocal axes of the conventional cell."]}, "run_times": {"relaxation_and_ground_state": ["The learned potential PET-MAD, first guess at the structure, which DFT may not use (60 atoms): 48 s on 4 vCPUs (AMD EPYC).", "r²SCAN+rVV10 single point, 25 runs: from 8 s (60 atoms, 12 k-points, light settings) to 43 s (120 atoms, 6 k-points, spin-polarised, light settings) on 16 vCPUs, summing to 7.2 min.", "r²SCAN+rVV10 relaxation, 6 runs (60 atoms, spin-polarised): from 13 s (18 k-points, 2 steps) to 4.1 min (18 k-points, 23 steps) on 16 vCPUs, summing to 9.0 min.", "r²SCAN+rVV10 single point with band energies, 2 runs (60 atoms, 75 k-points, spin-polarised): 2.4 min (bands at 30 k-points) and 2.4 min (bands at 96 k-points) on 16 vCPUs (AMD EPYC).", "Together these used 5.7 vCPU-hours."]}}